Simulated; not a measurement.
{"formula": "K2NdP5O15", "space_group": "Cc", "property": "second-order optical susceptibility", "method": {"name": "r²SCAN perturbation theory to third order, for the electrons at low frequency with the ions held", "program": "Our DFT code, with our own scripts for the figures over directions", "known_error": "In our tests on 17 crystals with gaps over 1.5 eV in r²SCAN, a main entry was typically 15% from the one measured with infrared light and at worst 3 times it, in NaNO₂, and small entries were far rougher."}, "notes": ["The response has local fields but no excitons, and keeps r²SCAN's own gap, which is about 6.1 eV on its k-mesh, though a mesh can miss the band edges.", "d is half of χ⁽²⁾, in Voigt's notation with x, y and z along a, b and c. Symmetry, and Kleinman's at low frequency, gives the entries that aren't listed, and all change sign in the inverted crystal.", "A powder's d is Kurtz and Perry's root mean square over orientations, which ignores phase matching. The largest d is a size, without its sign.", "Miller's ratio is the powder's d over the cube of the mean linear susceptibility.", "The tests that give the known error had no compound of Nd.", "The remaining notes are on the crystal's structure and ground state.", "Nd is calculated as trivalent, with its 4f electrons held in the core, so their moment and levels are left out. Its PAW file is pslibrary's, regenerated with an added f projector that was set by agreement with VASP.", "The gap in r²SCAN is usually too narrow, but the 4f levels that are left out, above all Pr's and Tb's, can really lie inside a wide gap, and make the real one narrower still."], "structure": {"cell": {"a": 8.426, "b": 11.569, "c": 13.31, "beta": 90.7}, "sites": [["K", "4a", 0, 0.1167, 0], ["K", "4a", 0.1748, 0.1946, 0.3039], ["Nd", "4a", 0.1808, 0.4062, 0.8073], ["P", "4a", 0.0149, 0.1056, 0.7319], ["P", "4a", 0.1051, 0.391, 0.5283], ["P", "4a", 0.3604, 0.1269, 0.7154], ["P", "4a", 0.3673, 0.0764, 0.4989], ["P", "4a", 0.3738, 0.3035, 0.0487], ["O", "4a", 0.0168, 0.2276, 0.7676], ["O", "4a", 0.0333, 0.2645, 0.5205], ["O", "4a", 0.1801, 0.4154, 0.4295], ["O", "4a", 0.1942, 0.0584, 0.7239], ["O", "4a", 0.2052, 0.401, 0.6212], ["O", "4a", 0.2042, 0.0495, 0.465], ["O", "4a", 0.2585, 0.2329, 0.1048], ["O", "4a", 0.3239, 0.3648, 0.9557], ["O", "4a", 0.3567, 0.2398, 0.769], ["O", "4a", 0.3679, 0.1571, 0.5982], ["O", "4a", 0.4283, 0.484, 0.2902], ["O", "4a", 0.4467, 0.0372, 0.0424], ["O", "4a", 0.4516, 0.4031, 0.1192], ["O", "4a", 0.474, 0.1368, 0.4271], ["O", "4a", 0.4855, 0.0427, 0.745]], "relaxed_in": "r²SCAN", "starting_structure": "a calculated one from the Materials Project"}, "values": {"powder_d_pm_per_V": 0.11, "largest_d_with_pump_and_harmonic_polarised_alike_pm_per_V": 0.19, "light_polarised_for_that_d": "at θ = 62° from z and φ = 0° from x", "d_pm_per_V": {"d31": 0.15, "d12": 0.07, "d11": 0.07, "d13": -0.03, "d33": -0.02, "d32": -0.02}, "refractive_indices_for_light_polarised": {"along b": 1.571, "at θ = 76° from z and φ = 180° from x": 1.578, "at θ = 14° from z and φ = 0° from x": 1.59}, "miller_ratio_pm_per_V": 0.034}, "ground_state": {"method": "r²SCAN", "program": "our DFT code", "energy_above_hull_meV_per_atom": 5, "magnetic_order_without_4f_moments": "none"}, "run_times": {"this_property": ["Our DFT code, r²SCAN DFPT Raman tensors and χ⁽²⁾ with their ground state (46 atoms, 18 k-points): 20 min on 32 vCPUs (Intel Xeon)."]}}